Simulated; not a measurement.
{"formula": "V5B2Sb", "space_group": "I4/mcm", "property": "relaxed structure and formation energy", "method": {"name": "r²SCAN", "program": "dft", "known_error": "On magnetic metals in our tests, it missed measured formation enthalpies by 0.08 eV per atom and volumes by 2% on average. Its competing phases and elements may have used any of our builds. Put on one zero, their energies agreed within 0.13 meV per atom in nine of ten, but about one magnetic run in fifty ended in another state."}, "notes": ["A learned potential took the relaxation's first steps, and DFT finished it. No distortion of lower symmetry was looked for, except any that an order of spins or orbitals brings, so the crystal may be unstable against one.", "The values with spin–orbit coupling rest on a further run, with no atom moved and the spins started along c. All the others leave it out.", "The hull is built from a list of measured and predicted phases of these elements, in the same method. Most of those were relaxed by a learned potential and then loosely by DFT, which in a few left the potential's cell as it was.", "In our tests the cohesive energies of 22 transition metals missed by 0.4 eV per atom on average, and a compound carries its elements' errors in proportion.", "The states at the Fermi level are averaged over about 0.1 eV.", "A label such as V1 counts that element's sites, in the structure's order.", "Our list of phases has no other structure of this formula, so none was compared."], "caution": "Some of these results are doubtful; see the notes after them.", "structure": {"cell": {"a": 5.887, "c": 11.356}, "sites": [["V", "4c", 0, 0, 0], ["V", "16l", 0.1667, 0.6667, 0.1254], ["B", "8h", 0.3823, 0.8823, 0], ["Sb", "4a", 0, 0, 0.25]], "relaxed_in": "r²SCAN", "before_relaxation": {"source": "a guess, made by putting other elements into a known structure and scaling its cell", "space_group": "I4/mcm", "cell": {"a": 5.925, "c": 11.045}, "sites": [["V", "4c", 0, 0, 0], ["V", "16l", 0.1676, 0.6676, 0.136], ["B", "8h", 0.3841, 0.8841, 0], ["Sb", "4a", 0, 0, 0.25]]}}, "values": {"formation_energy_eV_per_atom": -0.508, "energy_above_hull_meV_per_atom": 93, "cohesive_energy_eV_per_atom": 5.29, "band_gap_eV": 0.0, "states_at_fermi_level_per_eV_per_atom": 0.41, "unenhanced_sommerfeld_coefficient_mJ_per_K2_per_mol_of_atoms": 0.97, "density_g_per_cm3": 6.72, "volume_Å3_per_atom": 12.3, "magnetic_order": "antiferromagnetic", "kind_of_order_is_decided_in_this_method": false, "net_moment_μB_per_formula_unit": 0.0, "formation_energy_with_spin_orbit_eV_per_atom": -0.508, "band_gap_with_spin_orbit_eV": 0.0, "states_at_fermi_level_with_spin_orbit_per_eV_per_atom": 0.41, "dimensions_of_bonding": 3, "is_polar": false, "nearest_neighbours_Å": {"B–B": 1.96, "V–B": 2.22, "V–Sb": 2.61}, "neighbours": {"V1": "4 B at 2.35 Å, 8 V at 2.62 Å and 2 Sb at 2.84 Å", "V2": "3 B (2 at 2.22 and 1 at 2.29 Å), 2 Sb at 2.61 Å and 9 V at 2.62 to 3.15 Å", "B": "1 B at 1.96 Å and 8 V (4 at 2.22, 2 at 2.29 and 2 at 2.35 Å)", "Sb": "10 V (8 at 2.61 and 2 at 2.84 Å)"}, "lowest_mixture_of_other_formulas": [{"formula": "V3B2", "space_group": "P4/mbm", "share_of_atoms": 0.625, "formation_energy_eV_per_atom": -0.796, "structure_is_from": "the Materials Project"}, {"formula": "V2Sb", "space_group": "I4/mmm", "share_of_atoms": 0.375, "formation_energy_eV_per_atom": -0.277, "structure_is_from": "OQMD"}], "energy_above_that_mixture_meV_per_atom": 93}, "notes_on_the_results": {"notes": ["The formation energy is relative to bcc V, α-rhombohedral B and rhombohedral Sb.", "The magnetic order is undecided, since the lowest states are too close to rank with confidence. DFT often gives a metal weak moments that the real one lacks, so this one's may not be real."]}, "run_times": {"relaxation_and_ground_state": ["The learned potential PET-OMat, first guess at the structure, which DFT may not use (16 atoms): 9 s on 4 vCPUs (Intel Xeon).", "r²SCAN single point, 5 runs (16 atoms): from 17 s (200 k-points, light settings) to 34 s (432 k-points) on 4 vCPUs (Intel Xeon), summing to 1.9 min.", "r²SCAN single point, 6 runs (spin-polarised): from 10 s (16 atoms, 200 k-points, light settings) to 37 s (32 atoms, 216 k-points) on 16 vCPUs, summing to 2.2 min.", "r²SCAN relaxation (16 atoms, 200 k-points, 6 steps): 11 s on 16 vCPUs (Intel Xeon).", "r²SCAN single point with band energies (32 atoms, 216 k-points, bands at 65 k-points, spin-polarised): 95 s on 16 vCPUs (Intel Xeon).", "r²SCAN single point with density of states (32 atoms, 75 k-points, 600-point k-mesh for the density of states, spin-polarised): 26 s on 16 vCPUs (AMD EPYC).", "r²SCAN+SOC single point with density of states (32 atoms, 75 k-points, 600-point k-mesh for the density of states): 3.7 min on 16 vCPUs (Intel Xeon).", "Together these used 2.3 vCPU-hours."]}}